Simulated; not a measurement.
{"formula": "Sr3Fe2CmO8", "space_group": "Amm2", "property": "magnetic ordering temperature, exchange couplings and magnons", "method": {"name": "r²SCAN+U (U = 2.5 eV on Fe) fit to collinear orders' energies, with a classical Monte Carlo", "program": "The DFT code and UppASD 6.0.2", "known_error": "On oxides and fluorides with a U it was mostly too low, and came within a quarter of the measured ordering temperature for 7 of 9 in our first test but only 1 of 11 in a second, where it gave 0.1 to 2 times the measured one, and it was far too high for a ferromagnetic iodide."}, "notes": ["These values belong to the calculated collinear order, which may well not be the real one, and another order would have others.", "The couplings are from the energies of collinear orders, with the relaxed crystal held. 25 runs were made, in cells of up to 28 atoms. The k-meshes have 60 to 120 points.", "The Curie–Weiss temperature is much rougher than an ordering temperature, and can have the wrong sign where couplings compete.", "With a U the couplings and magnons may still be too strong. Classical spins order too low, which can hide that in the temperature.", "An element's sites are numbered as they come in the structure.", "The remaining notes are on the crystal's structure and ground state.", "Nearly all the compounds of Cm from which the hull is built are copies of like elements' compounds, so a missing competing phase is likelier than usual.", "In our tests on oxides, the gap in r²SCAN with a U missed measured ones by 0.5 eV on average, and was about as often too wide as too narrow.", "r²SCAN+U can choose the wrong magnetic order, or give one to a crystal that really has none."], "caution": "Some of these results are doubtful; see the notes after them.", "values": {"neel_temperature_K": null}, "structure": {"cell": {"a": 5.406, "b": 5.396, "c": 12.675}, "sites": [["Sr", "2a", 0, 0, 0], ["Sr", "2a", 0, 0, 0.2911], ["Sr", "2b", 0.5, 0, 0.5], ["Fe", "2a", 0, 0, 0.6421], ["Fe", "2b", 0.5, 0, 0.1487], ["Cm", "2b", 0.5, 0, 0.786], ["O", "2a", 0, 0, 0.4875], ["O", "2a", 0, 0, 0.8045], ["O", "2b", 0.5, 0, 0.3099], ["O", "2b", 0.5, 0, 0.9641], ["O", "8f", 0.2586, 0.2519, 0.6481]], "relaxed_in": "r²SCAN+U (U = 2.5 eV on Fe)", "starting_structure": "a guess, made by putting other elements into another crystal's structure, with its cell estimated from like compounds, by learned potentials and a fit to DFT's volumes"}, "ground_state": {"method": "r²SCAN+U", "program": "dft", "energy_above_hull_meV_per_atom": 18, "magnetic_order": "antiferromagnetic", "kind_of_order_is_decided_in_this_method": false}, "notes_on_the_results": {"notes": ["Because of the f moments of Cm, none of the figures below is given as a value.", "They are fitted to E = −Σ J e·e over pairs of unit vectors, so a positive J favours parallel spins. There are 16 couplings, out to 6.9 Å, which take in those of longer bonds. Of the couplings, 9 are too small to tell from none, and taken as none. The fit has no separate term for one bond within that reach, at 6.89 Å, so its coupling is either missing or taken in by others. The fit misses the energies by 3.2 meV per spin, where those energies span 120 meV per spin. So large a misfit could hide weak couplings that matter, so the results are rough. The spins are Fe1 4.7, Fe2 4.3 and Cm 7.0 μB, by the orders' net moments. Spin–orbit coupling is left out, and the functional describes the f moments of Cm badly, so what follows may be far from the truth.", "The chief couplings in meV, each with the first atom's number of such neighbours and how their spins lie: Fe2–Cm −3.7 (2 at 3.21 Å, opposed); Fe1–Fe2 +40.7 (4 at 3.82 Å, parallel); Fe1–Fe1 −61.1 (2 at 5.40 Å, parallel), −48.9 (2 at 5.40 Å, parallel), −5.2 (4 at 6.89 Å, opposed); Cm–Cm −13.7 (2 at 5.40 Å, parallel), +10.0 (2 at 5.40 Å, parallel).", "All of one atom's couplings add up to: Fe1 −36.3, Fe2 +170, Cm +0.05 meV. In such a sum each counts as positive where it favours this order. In the model, parallel spins lie 12 meV per spin above this order, with the structure held.", "Cooled in UppASD, the model ends in a spiral or canted state, 33 meV per spin below this order. That gain is 59.6% of the cooled state's energy. In that state the Fe1–Fe2 pairs at 3.82 Å that are parallel in this order have a mean cosine of +0.39, and the Fe1–Fe1 pairs at 5.40 Å that are parallel in this order have a mean cosine of −0.70.", "In a classical Monte Carlo (UppASD) the cooled state orders at 236 K, against 851 K in mean field. That state isn't the collinear order that was calculated. In one direction its order has next to no stiffness, since its layers or chains are hardly coupled or since couplings cancel, and a lone layer or chain of such spins never quite orders. So the Monte Carlo's figure is only an estimate: the temperature at which the order spreads across the finite sample that was simulated, or across one of its layers. Whether and where the real crystal orders would depend on its anisotropy and on quantum fluctuations, which are left out. The Curie–Weiss temperature is +22 K for these classical spins.", "The fit has strong couplings of opposite signs at about 5.4 Å. They may stand in for a longer bond that it lacks, in which case its ordering temperature and magnons may be far off.", "With the same couplings, quantum spins that all had one S would have mean-field and Curie–Weiss temperatures (S + 1)/S times as large as these classical ones. But the model's moments differ in size, and if the real spins do too, no such factor holds.", "The remaining notes are on the crystal's structure and ground state.", "The magnetic order is undecided, since the lowest states are too close to rank with confidence."]}, "run_times": {"this_property": ["r²SCAN+U single point, 21 runs (28 atoms, spin-polarised): from 43 s (60 k-points) to 3.1 min (72 k-points) on 16 vCPUs (Intel Xeon), summing to 37 min.", "r²SCAN+U single point, 4 runs (14 atoms, 120 k-points, spin-polarised): 2.1 to 3.3 min each on 4 vCPUs (Intel Xeon), summing to 10 min.", "UppASD, classical Heisenberg Monte Carlo temperature scan with the model's ground state (6 spins and 24 couplings per cell, supercells of some thousands of spins): 67 s on 16 vCPUs (Intel Xeon).", "Together these used 11 vCPU-hours."]}}